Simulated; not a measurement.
{"formula": "NaSbP2S6", "space_group": "P2_1/c", "property": "spin–orbit splittings at the band edges", "method": {"name": "r²SCAN with spin–orbit coupling", "program": "dft", "known_error": "In our tests on 11 semiconductors with no atom heavier than tellurium, r²SCAN's split-off energies were typically 5% under the measured ones (in Carrier and Wei, arXiv:cond-mat/0403409), while its gaps are usually too narrow, and its spin splittings have had only one test against measurement (Sakano et al., arXiv:1205.3005)."}, "notes": ["The bands, and so the gap, were made self-consistent with spin–orbit coupling, with no atom moved.", "The crystal has an inversion, which with time reversal keeps every level twofold, so no band's spins are split.", "Coordinates of k are in the reciprocal axes of the conventional cell.", "The remaining notes are on the crystal's structure and ground state.", "The gap in r²SCAN is typically 20 to 30% too narrow, by our tests."], "structure": {"cell": {"a": 11.386, "b": 7.312, "c": 11.785, "beta": 109.06}, "sites": [["Na", "4e", 0.0949, 0.1127, 0.3805], ["Sb", "4e", 0.3639, 0.655, 0.6779], ["P", "4e", 0.252, 0.1227, 0.7024], ["P", "4e", 0.2555, 0.5993, 0.3345], ["S", "4e", 0.0776, 0.2108, 0.6334], ["S", "4e", 0.1569, 0.6942, 0.7239], ["S", "4e", 0.1858, 0.502, 0.4562], ["S", "4e", 0.3193, 0.5098, 0.0817], ["S", "4e", 0.3738, 0.192, 0.3043], ["S", "4e", 0.4345, 0.6932, 0.3907]], "relaxed_in": "r²SCAN", "starting_structure": "a calculated one from the Materials Project"}, "values": {"r²SCAN_gap_without_the_coupling_eV": 2.32, "r²SCAN_gap_with_the_coupling_eV": 2.26, "valence_top_at": "near k = (0.5, 0.48, 0)", "conduction_bottom_at": "near k = (0, 0.21, 0)", "valence_spin_splitting_meV": 0, "valence_spin_splitting_coefficient_α_eV_Å": 0, "conduction_spin_splitting_meV": 0, "conduction_spin_splitting_coefficient_α_eV_Å": 0}, "ground_state": {"method": "r²SCAN", "program": "dft", "energy_above_hull_meV_per_atom": 0, "magnetic_order": "none"}, "notes_on_the_results": {"notes": ["Without the coupling, neither edge is a threefold level that lies clear of the other bands, so no split-off energy is given."]}, "run_times": {"this_property": ["r²SCAN+SOC single point with band energies (40 atoms, 12 k-points, with a search for the band edges over many further k-points): 48 s on 16 vCPUs (AMD EPYC)."]}}